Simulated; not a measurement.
{"formula": "InIr4Se8", "space_group": "F-43m", "property": "plasma frequency and Fermi velocity", "method": {"name": "r²SCAN", "program": "The DFT code and BoltzTraP2 26.3.1", "known_error": "In our tests on 28 metals, its plasma frequencies missed the measured ones by 13% in the median and were mostly too high, most of all in the magnets Fe and FeSn, at 1.7 and 2.6 times the measured."}, "notes": ["BoltzTraP2 interpolated the bands from 72 irreducible k-points. The sums over the Fermi surface are at 300 K, without spin–orbit coupling. The plasma frequency is Drude's, unscreened. All electrons are taken to have one mean free path λ, which isn't calculated. Correlations that make electrons heavier are left out."], "values": {"plasma_frequency_eV": 1.49, "rms_fermi_velocity_1e5_m_per_s": 1.72, "resistivity_times_mean_free_path_1e-16_ohm_m2": 40.6}, "structure": {"cell": {"a": 10.631}, "sites": [["In", "4a", 0, 0, 0], ["Ir", "16e", 0.3788, 0.3788, 0.3788], ["Se", "16e", 0.1422, 0.1422, 0.1422], ["Se", "16e", 0.6112, 0.6112, 0.6112]], "relaxed_in": "r²SCAN", "starting_structure": "a calculated one from the Alexandria database"}, "ground_state": {"method": "r²SCAN", "program": "dft", "energy_above_hull_meV_per_atom": 35, "magnetic_order": "none"}, "notes_on_the_results": {"notes": ["On their own k-mesh, these sums have 0.66 states per eV and atom at the Fermi level.", "The remaining notes are on the crystal's structure and ground state.", "The ground state's Fermi level lies about 0.1 eV below a gap of about 0.7 eV, with 1 hole between them for every 13 atoms."]}, "run_times": {"this_property": ["r²SCAN single point with band energies, 2 runs (13 atoms, 6×6×6 k-mesh): 27 s (bands at 16 k-points) and 50 s (bands at 35 k-points) on 4 vCPUs (Intel Xeon).", "r²SCAN single point with band energies, 3 runs (13 atoms, 6×6×6 k-mesh): from 20 s (bands at 72 k-points) to 28 s (bands at 320 k-points) on 16 vCPUs, summing to 74 s.", "BoltzTraP2, band interpolation and Boltzmann transport, 3 runs (13 atoms, 5 bands): from 4 s (35 irreducible k-points) to 5 s (72 irreducible k-points) on 4 vCPUs (Intel Xeon), summing to 14 s.", "Together these used 26 vCPU-minutes."]}}